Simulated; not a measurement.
{"formula": "Rb2KBi", "space_group": "P6_3/mmc", "property": "relaxed structure and formation energy", "method": {"name": "r²SCAN+rVV10", "program": "dft"}, "notes": ["A learned potential took the relaxation's first steps, and DFT finished it. No distortion of lower symmetry was looked for, except any that an order of spins or orbitals brings, so the crystal may be unstable against one.", "The hull is built from a list of measured and predicted phases of these elements, in the same method. Most of those were relaxed by a learned potential and then loosely by DFT, which in a few left the potential's cell as it was.", "Without spin–orbit coupling, which lowers free atoms of Tl, Pb, Bi and Po, the cohesive energy is too high.", "The formation energy is relative to bcc Rb, bcc K and rhombohedral Bi.", "Without spin–orbit coupling, the gap in r²SCAN+rVV10 of a compound of Pb, Bi or Po can be far wider than the real one, as it is in PbTe and Bi₂Te₃.", "With spin–orbit coupling a gap in r²SCAN+rVV10 is usually too narrow, so it needn't be nearer the real one than the gap without."], "caution": "Some of these results are doubtful; see the notes after them.", "values": {"formation_energy_eV_per_atom": -0.499, "energy_above_hull_meV_per_atom": 1, "cohesive_energy_eV_per_atom": 1.78, "band_gap_eV": 0.28, "gap_is_direct": false, "least_direct_gap_eV": 0.34, "density_g_per_cm3": 3.64, "volume_Å3_per_atom": 47.84, "magnetic_order": "none", "formation_energy_with_spin_orbit_eV_per_atom": -0.494, "band_gap_with_spin_orbit_eV": 0.0, "states_at_fermi_level_with_spin_orbit_per_eV_per_atom": null, "dimensions_of_bonding": 3, "is_polar": false, "nearest_neighbours_Å": {"K–Bi": 3.59, "Rb–Rb": 3.79}, "neighbours": {"Rb": "4 Rb (1 at 3.79 and 3 at 4.07 Å), 4 Bi (1 at 3.81 and 3 at 4.06 Å) and 3 K at 4.06 Å", "K": "3 Bi at 3.59 Å and 6 Rb at 4.06 Å", "Bi": "3 K at 3.59 Å and 8 Rb (2 at 3.81 and 6 at 4.06 Å)"}, "lowest_mixture_of_other_formulas": [{"formula": "Rb3Bi", "space_group": "Fm-3m", "share_of_atoms": 0.5, "formation_energy_eV_per_atom": -0.48, "structure_is_from": "the Materials Project"}, {"formula": "RbK2Bi", "space_group": "Fm-3m", "share_of_atoms": 0.5, "formation_energy_eV_per_atom": -0.521, "structure_is_from": "the Materials Project"}], "energy_above_that_mixture_meV_per_atom": 1}, "structure": {"cell": {"a": 6.223, "c": 11.413}, "sites": [["Rb", "4f", "1/3", "2/3", 0.5839], ["K", "2b", 0, 0, 0.25], ["Bi", "2c", "1/3", "2/3", 0.25]], "relaxed_in": "r²SCAN+rVV10", "before_relaxation": {"source": "a calculated one, made by putting other elements into a structure from the Materials Project or the Crystallography Open Database and relaxing it with the learned potential PET-OMat", "space_group": "P6_3/mmc", "cell": {"a": 6.357, "c": 11.708}, "sites": [["Rb", "4f", "1/3", "2/3", 0.583], ["K", "2b", 0, 0, 0.25], ["Bi", "2c", "1/3", "2/3", 0.25]]}}, "notes_on_the_results": {"notes": ["The values with spin–orbit coupling rest on a further run, with no atom moved. All the others leave it out. Its states at the Fermi level have no value with spin–orbit coupling, since the mesh of k-points doesn't resolve so few.", "With a gap as narrow as this crystal's, r²SCAN+rVV10 can put the wrong valley lowest, as it does in Ge.", "Another structure of this formula, one built by analogy with a form of KNa₂Bi, in space group Fm-3m, lies 47 meV per atom above the crystal.", "The relaxed crystal is itself among the listed phases, one from OQMD.", "No moments survive from a start with parallel spins.", "The band gap is indirect, from M to Γ. The least direct gap lies at Γ.", "With spin–orbit coupling any gap is at most 0.05 eV."], "on_the_method": {"known_error": "On compounds with a large volume per atom in our tests, it missed measured formation enthalpies by 0.06 eV per atom and volumes by 1.7% on average. Its competing phases and elements may have used any of our builds. Put on one zero, their energies agreed within 0.13 meV per atom in nine of ten, but about one magnetic run in fifty ended in another state."}}, "run_times": {"relaxation_and_ground_state": ["The learned potential PET-MAD, first guess at the structure, which DFT may not use (8 atoms): 12 s on 4 vCPUs (AMD EPYC).", "r²SCAN+rVV10 single point, 4 runs (8 atoms): from 5 s (48 k-points, light settings) to 9 s (32 k-points, spin-polarised) on 4 vCPUs, summing to 28 s.", "r²SCAN+rVV10 relaxation (8 atoms, 75 k-points, 5 steps): 20 s on 4 vCPUs (Intel Xeon).", "r²SCAN+rVV10 relaxation (8 atoms, 144 k-points, 2 steps): 11 s on 16 vCPUs (Intel Xeon).", "r²SCAN+rVV10 single point with band energies (8 atoms, 75 k-points, bands at 56 k-points): 7 s on 16 vCPUs (Intel Xeon).", "r²SCAN+rVV10 single point with band energies (8 atoms, 75 k-points, bands at 19 k-points): 13 s on 4 vCPUs (Intel Xeon).", "r²SCAN+rVV10+SOC single point with band energies (8 atoms, 48 k-points, bands at 9 k-points): 5 s on 16 vCPUs (AMD EPYC).", "r²SCAN+rVV10+SOC single point with density of states (8 atoms, 75 k-points, 600-point k-mesh for the density of states): 47 s on 16 vCPUs (AMD EPYC).", "Together these used 24 vCPU-minutes."]}}